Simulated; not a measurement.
{"formula": "ScFeNiAl", "space_group": "F-43m", "property": "relaxed structure and formation energy", "method": {"name": "r²SCAN", "program": "dft", "known_error": "On magnetic metals in our tests, it missed measured formation enthalpies by 0.08 eV per atom and volumes by 2% on average. Its competing phases and elements may have used any of our builds. Put on one zero, their energies agreed within 0.13 meV per atom in nine of ten, but about one magnetic run in fifty ended in another state."}, "notes": ["A learned potential took the relaxation's first steps, and DFT finished it. No distortion of lower symmetry was looked for, except any that an order of spins or orbitals brings, so the crystal may be unstable against one.", "The hull is built from a list of measured and predicted phases of these elements, in the same method. Most of those were relaxed by a learned potential and then loosely by DFT, which in a few left the potential's cell as it was.", "In our tests the cohesive energies of 22 transition metals missed by 0.4 eV per atom on average, and a compound carries its elements' errors in proportion.", "The states at the Fermi level are averaged over about 0.1 eV.", "Our list of phases has no other structure of this formula, so none was compared.", "r²SCAN puts the magnetic metals Cr, Fe and Co too low in energy beside many of their compounds, so one that has been made can seem unstable, most of all where that element is among its competing phases. In our tests, the formation energies of CoSb, Co₂P, Zr₂Co, HfCo₂, FeGe, FeSi and Cr₃Si lay about 0.1 to 0.2 eV per atom above measured ones, but those of Pt's alloys with Cr or Fe (CrPt₃, FePt, FePt₃ and Fe₃Pt) lay about as far below.", "r²SCAN can give a metal moments that are too large, or that the real one lacks, and can choose the wrong order."], "caution": "Some of these results are doubtful; see the notes after them.", "values": {"formation_energy_eV_per_atom": -0.338, "energy_above_hull_meV_per_atom": 148, "cohesive_energy_eV_per_atom": 4.57, "band_gap_eV": 0.0, "states_at_fermi_level_per_eV_per_atom": 0.54, "unenhanced_sommerfeld_coefficient_mJ_per_K2_per_mol_of_atoms": 1.27, "density_g_per_cm3": 5.52, "volume_Å3_per_atom": 14.02, "magnetic_order": "antiferromagnetic", "kind_of_order_is_decided_in_this_method": true, "net_moment_μB_per_formula_unit": 0.0, "dimensions_of_bonding": 3, "is_polar": false, "nearest_neighbours_Å": {"Fe–Al": 2.63, "Sc–Fe": 2.63, "Sc–Ni": 2.63}, "neighbours": {"Sc": "4 Fe at 2.63 Å, 4 Ni at 2.63 Å and 6 Al at 3.04 Å", "Fe": "4 Al at 2.63 Å, 4 Sc at 2.63 Å and 6 Ni at 3.04 Å", "Ni": "4 Sc at 2.63 Å, 4 Al at 2.63 Å and 6 Fe at 3.04 Å", "Al": "4 Fe at 2.63 Å, 4 Ni at 2.63 Å and 6 Sc at 3.04 Å"}, "lowest_mixture_of_other_formulas": [{"formula": "ScNiAl", "space_group": "Pnma", "share_of_atoms": 0.75, "formation_energy_eV_per_atom": -0.648, "structure_is_from": "our own calculations"}, {"formula": "Fe", "share_of_atoms": 0.25}], "energy_above_that_mixture_meV_per_atom": 148}, "structure": {"cell": {"a": 6.076}, "sites": [["Sc", "4a", 0, 0, 0], ["Fe", "4c", 0.25, 0.25, 0.25], ["Ni", "4d", 0.75, 0.75, 0.75], ["Al", "4b", 0.5, 0.5, 0.5]], "relaxed_in": "r²SCAN", "before_relaxation": {"source": "a calculated one from the Open Quantum Materials Database", "space_group": "F-43m", "cell": {"a": 5.99}, "sites": [["Sc", "4a", 0, 0, 0], ["Fe", "4c", 0.25, 0.25, 0.25], ["Ni", "4d", 0.75, 0.75, 0.75], ["Al", "4b", 0.5, 0.5, 0.5]]}}, "notes_on_the_results": {"notes": ["The formation energy is relative to hcp Sc (ferromagnetic in r²SCAN, unlike the real metal; the moments lower that metal by about 40 meV per Sc atom), ferromagnetic bcc Fe, ferromagnetic fcc Ni and fcc Al.", "In its magnetic order, a distortion strains the crystal by up to 1.7%, which is averaged out in the structure that is given."]}, "run_times": {"relaxation_and_ground_state": ["The learned potential PET-OMat, first guess at the structure, which DFT may not use (4 atoms): 8 s on 4 vCPUs (AMD EPYC).", "r²SCAN single point, 12 runs: from 5 s (4 atoms, 9×9×9 k-mesh, light settings) to 32 s (16 atoms, 216 k-points, spin-polarised, light settings) on 4 vCPUs, summing to 3.1 min.", "r²SCAN single point, 3 runs (16 atoms, spin-polarised): from 18 s (216 k-points, light settings) to 51 s (1,024 k-points) on 16 vCPUs (AMD EPYC), summing to 1.7 min.", "r²SCAN relaxation, 4 runs (4 atoms, 9×9×9 k-mesh, spin-polarised): from 10 s (6 steps) to 16 s (5 steps) on 4 vCPUs, summing to 49 s.", "r²SCAN relaxation, 8 runs (spin-polarised): from 13 s (4 atoms, 16×16×16 k-mesh, 4 steps) to 50 s (16 atoms, 200 k-points, 9 steps) on 16 vCPUs, summing to 3.5 min.", "r²SCAN single point, 5 runs (spin-polarised, light settings): from 10 s (4 atoms, 8×8×8 k-mesh) to 33 s (8 atoms, 256 k-points) on 4 vCPUs, summing to 1.8 min.", "r²SCAN single point (8 atoms, 2,048 k-points, spin-polarised): 60 s on 16 vCPUs (AMD EPYC).", "r²SCAN relaxation (8 atoms, 392 k-points, spin-polarised, 6 steps): 76 s on 16 vCPUs (AMD EPYC).", "r²SCAN single point with band energies (16 atoms, 1,024 k-points, bands at 112 k-points, spin-polarised): 42 s on 16 vCPUs (AMD EPYC).", "Together these used 2.6 vCPU-hours."]}}